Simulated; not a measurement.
{"material": "amorphous Ge₁₆Se₅₀Te₃₄", "nominal_atomic_percent": {"Ge": 16.0, "Se": 50.0, "Te": 34.0}, "how_its_cells_were_made": "A learned potential (a NEP) cooled 6 melts of about 100 atoms (starting temperature 1200 K) at 0.7 K/ps, under 0.3 GPa, and another, PET-MAD, annealed them. VASP, in r²SCAN+rVV10 without spin, then relaxed each glass's atoms and volume at 0 K. The melts were cooled under a load, which was chosen to bring six trial glasses near their measured densities. So fast a quench leaves more disorder than a real glass has, and the composition may really crystallise or unmix.", "cell": "Number 6 of 6. One cell's values scatter about the glass's.", "atoms_in_the_cell": {"Ge": 16, "Se": 50, "Te": 34}, "structure": {"method": "A learned potential's quench, last relaxed in r²SCAN+rVV10 by our DFT code.", "cubic_cell_side_angstrom": 14.807, "positions_angstrom": {"Ge": [[2.43, 13.52, 11.8], [2.2, 1.27, 6.25], [5.4, 7.8, 8.46], [2.91, 5.08, 1.05], [10.79, 12.04, 9.73], [12.6, 7.67, 7.93], [13.26, 7.32, 11.43], [10.98, 5.63, 10.44], [14.16, 4.2, 0.4], [8.7, 8.92, 2.44], [6.34, 8.91, 5.23], [11.17, 13.31, 12.44], [7.02, 10.31, 14.29], [4.64, 7.52, 2.53], [11.34, 11.23, 6.81], [5.74, 1.08, 7.64]], "Se": [[7.01, 13.91, 7.54], [4.28, 4.31, 6.9], [6.94, 6.62, 5.24], [6.71, 1.17, 2.72], [9.41, 10.91, 8.18], [12.7, 12.42, 8.35], [2.22, 3.65, 5.91], [4.02, 14.29, 0.62], [6.85, 6.12, 7.7], [3.15, 7.89, 0.71], [6.01, 8.24, 10.7], [3.11, 7.12, 8.15], [13.39, 14.17, 12.3], [10.97, 7.31, 12.13], [7.96, 3.47, 5.56], [12.09, 5.25, 0.64], [7.56, 11.73, 12.46], [2.73, 0.81, 3.98], [2.88, 11.24, 8.88], [0.67, 5.01, 13.39], [13.63, 8.91, 9.7], [11.32, 3.18, 5.87], [4.26, 9.25, 4.09], [9.53, 3.85, 10.96], [6.75, 2.54, 9.16], [3.95, 5.41, 3.31], [5.13, 10.74, 0.8], [9.08, 10.47, 0.67], [0.08, 0.44, 6.91], [1.21, 12.5, 9.99], [3.75, 4.15, 10.77], [5.93, 9.83, 7.36], [10.47, 6.66, 8.35], [10.2, 13.77, 14.53], [9.79, 14.02, 10.61], [12.23, 9.13, 6.07], [6.76, 8.01, 13.8], [1.55, 0.95, 11.82], [2.15, 12.07, 13.67], [4.68, 13.94, 11.2], [0.65, 4.52, 2.42], [11.07, 12.31, 4.76], [12.9, 12.71, 1.28], [11.3, 10.99, 11.81], [8.1, 10.24, 4.32], [14.06, 1.83, 0.23], [10.94, 8.08, 2.42], [8.19, 14.33, 3.92], [13.28, 5.07, 10.57], [3.47, 0.63, 8.16]], "Te": [[0.31, 10.82, 6.21], [9.03, 2.83, 14.48], [0.25, 7.57, 13.33], [12.57, 1.76, 12.01], [2.01, 13.21, 3.44], [11.73, 4.1, 3.03], [11.03, 6.5, 4.38], [14.75, 11.04, 12.74], [12.18, 0.64, 2.99], [2.46, 6.35, 10.47], [7.16, 6.83, 2.22], [5.57, 2.57, 5.36], [1.1, 7.12, 5.37], [8.13, 0.33, 13.85], [7.57, 5.78, 10.95], [4.98, 1.37, 13.93], [5.99, 12.99, 1.64], [5.65, 4.51, 12.46], [11.23, 0.65, 5.54], [8.98, 2.69, 7.81], [14.13, 5.77, 6.96], [5.08, 3.2, 1.21], [4.35, 8.01, 12.98], [0.02, 7.11, 2.88], [13.82, 12.84, 3.76], [5.55, 11.56, 10.88], [14.45, 2.55, 8.34], [12.08, 1.56, 9.33], [6.29, 13.23, 5.2], [8.95, 2.57, 2.44], [13.61, 10.42, 0.41], [2.68, 12.26, 6.42], [0.3, 10.22, 3.46], [1.79, 1.65, 14.24]]}}, "density": {"method": "The volume that VASP's r²SCAN+rVV10 gave after the learned potential's quench.", "known_error": "It was about 4% under the measured density in 32 chalcogenide glasses and films.", "g_per_cm3": 4.83}, "thermal_conductivity": {"method": "Calculated by the harmonic theory of Allen and Feldman, in r²SCAN+rVV10 without spin, by our plane-wave PAW DFT code. That relaxed the cell's atoms again at its volume, to 0.003 eV/Å, and found its force constants by perturbation theory, at 300 eV and Γ. They were interpolated to 4×4×4 wavevectors. The long-ranged forces of the Born charges are left out in this cell, where the filled and empty levels at that k-point, which may be a defect's, lie within 0.5 eV, and the levels there are smeared by 0.05 eV. A mode's diffusivity sums its couplings to the others by the heat flux, and we gave that sum's delta function a Gaussian's standard deviation of 0.32 meV, which is four spacings of the lower half of the modes. The modes have Bose–Einstein statistics, and the structure is frozen at every temperature. Anharmonicity, the long free paths of sound waves, any electrons' heat and a film's interfaces are left out.", "known_error": "It usually reads low, and it failed its check on changes. For about 35 chalcogenide glasses and films at room temperature, it gave a median of about 0.75 of the measured value, and 0.6 to 1.15 for eight in ten. Most bulk selenides read about 0.7, as did Ge₂Sb₂Te₅, the best-measured film, while one laboratory's films and two Te-rich glasses mostly read high. It followed the changes among bulk Ge–Ga–Se glasses, but among like tellurides it did worse than assuming none. Other temperatures are unchecked, and many such glasses soften or crystallise below 600 K.", "cautions": ["Some of these results are doubtful; see the notes after them."], "at_300_k_w_per_m_k": 0.134, "along_x_y_and_z_at_300_k_w_per_m_k": [0.122, 0.137, 0.143], "by_temperature_w_per_m_k": {"100 K": 0.126, "150 K": 0.131, "200 K": 0.132, "250 K": 0.133, "300 K": 0.134, "400 K": 0.134, "500 K": 0.135, "600 K": 0.135}, "notes_on_the_results": {"cautions": ["In this cell, some interpolated modes away from Γ are imaginary, and are left out."]}}, "run_times": ["r²SCAN+rVV10 relaxation, perturbation theory and Allen–Feldman sums in our DFT code (100 atoms): 2,923 s on 16 vCPUs (AMD EPYC)."]}